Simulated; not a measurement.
{"defect": "interstitial H", "place": "2.4 Å into the amorphous Al₂O₃ from interface 1, monolayer MoS₂ under amorphous Al₂O₃", "stack": "amorphous Al₂O₃ on monolayer MoS₂", "series": ["interstitial H in a stack of amorphous Al₂O₃ on monolayer MoS₂, by its depth at interface 1, monolayer MoS₂ under amorphous Al₂O₃"], "model": "The clean cell has 210 atoms and is 12.7 × 11.0 Å in the plane. It repeats 6 Å of monolayer MoS₂ and 13 Å of amorphous Al₂O₃, with no vacuum. The periodic stack alternates unstrained monolayer MoS₂ with amorphous Al₂O₃, whose outermost O atoms are 11 Å apart, across van der Waals gaps. The oxide's faces have 2.9 hydroxyl groups per nm². The oxide was melted and quenched alone, between flat walls, on the learned potential NEP89, and then annealed on the learned potential PET-MAD, while a restraint kept the film from polarising along the normal. This one was chosen from 8 that r²SCAN+rVV10 relaxed, by their energies, gaps, built-in fields and odd coordinations. r²SCAN+rVV10 aged it by keeping whichever of 168 local disturbances lowered it, and relaxed its atoms and its period. It is one model of many possible local structures. The disorder of so small a cell leaves a built-in field of about 0.4 V/nm in the film, in HSE06, which shifts its levels with depth.", "method": "Plane-wave PAW DFT in our DFT code, with waves that fade out about a cutoff of 510 eV and end at 561, the one k-point (¼, ¼, ¼) and 0.01 eV of Gaussian smearing. The meta-GGA r²SCAN and the screened hybrid HSE06 each relaxed all the atoms, at a fixed lattice. In this stack r²SCAN has rVV10 and HSE06 has D3(BJ), and the others have no dispersion. In the model that corrects for periodic images, the sheet has its bulk crystal's permittivities over one layer's spacing, and a further 0.6 Å of vacuum, with smoothed edges, parts it from the insulator on each side. That width was fitted to the far atoms' potentials in 58 charged states of such stacks with glasses, and in five with h-BN. The learned potential PET-MAD, which knows no charge, relaxed 70 starts near this site and proposed 30 forms. Rough neutral single points, and then the relaxed states' orbitals, suggested which charges could be stable with the Fermi level between about -0.7 and 3.7 eV on HSE06's scale below. No charge past ±4 was tried, nor past ±2 in a cell that differs from the clean one only by an O atom or an added H. r²SCAN relaxed the likeliest forms, and some that were built by rule, with the charge +1, 0 or −1. In each charge that it held, it also relaxed any new form among the lowest two that another learned potential found from those forms and 32 or more distortions. That search had two rounds, whose starts and forms are counted together, repeats included. The second had more and other distortions, and handed up to twice as many forms to r²SCAN. HSE06 relaxed the lowest of them and further starts, with the charge +1, 0 or −1. Each charge's lowest state was then solved again, in every functional, with a free spin and a search for lower electronic states. A charge counts only if it stays at the defect. Its periodic images are removed by this study's own solution of Komsa and Pasquarello's model, with a Gaussian charge and a fitted dipole between layers of calculated permittivity, lined up at the far atoms. As a check, HSE06 relaxed each state again in a cell of twice the area, without that search. A layer's band edges are calculated apart, in the same functional on a k-mesh, and lined up by the potential at its inner atoms. They are the bulk material's, and lack a thin layer's confinement, though a monolayer's are those of the lone sheet. A crystal's have r²SCAN's shift from spin–orbit coupling, which nothing else has, and a glass's lie in the tails of its bands. No energy has vibrations or temperature.", "known_errors": "Against 10 measured levels of dangling bonds at Si and SiC under SiO₂, HSE06 was 0.58 eV off on average (28% of the gap). That failed our check, as it did no better between like cases than predicting no change. On Si its +1/0 levels were on average 0.31 eV too low (28%), and its 0/−1 levels 0.13 eV too high (12%). On SiC those of a C adatom over a second-layer C, which may not be the measured centre, were 2.01 eV too high (62%). Against 46 measured levels of main-group defects in bulk crystals, placed in the middle of such stacks' channels, HSE06 gave a value for 43, and was 0.13 eV off on average (7% of the gap). That missed our marks, but beat predicting no change between like cases. Against 24 measured levels of transition metals placed likewise, HSE06 was 0.18 eV off on average (13% of the gap). That passed our check. Against 9 measured levels in insulators, which are less surely assigned, HSE06 gave a value for 7, and was 0.54 eV off on average (8% of the insulator's calculated gap), mostly too low. That missed our marks, but beat predicting no change between like cases. Against 36 measured valence offsets at insulators, HSE06 was 0.73 eV off on average (36% of their size), mostly too low. That missed our marks, but beat predicting no change between like cases. HSE06's isotropic hyperfine couplings were a median of 22% from 9 measured ones. That missed our marks, but beat predicting no change between like cases. This stack's HSE06 barrier for holes from MoS₂ into amorphous Al₂O₃, as a mean over its interfaces, is 2.48 eV (75%) under one laboratory's measurement, which was probably on sapphire. A 4×4 k-mesh moved r²SCAN's formation energies of seven defects by up to 0.03 eV (about 1%) in a stack on Si that is 12 Å wide, and a Si vacancy's by 0.18 eV (about 5%) in one of 11 Å. The search for forms had one round unless the method says two, and it can miss a lower one, above all in a glass. After one round, a harder search put some charge over 0.1 eV lower in r²SCAN in 18 of 70 random defects, by 0.55 eV on average (19% of those formation energies) and up to 1.3. After two, a third round did so in 8 of 50 others, by 0.47 eV on average (23% of those formation energies) and up to 1.0. A state with fewer than two unpaired electrons had our DFT code's light search for lower electronic states, and its standard one lowered none of 180 such states. In 139 defects, VASP's r²SCAN levels on the same structures differed by 0.02 eV on average (0.8% of the first layer's HSE06 gap).", "notes": ["In HSE06's charge −1 one of the stack's own H atoms has left its bond (O199–H203) to form H₂, which makes another defect. Its energy and levels include that reaction.", "The defect may have further levels in its own layer's wider gap, since a charge whose orbital lies in the bands of monolayer MoS₂ can't be kept on it here.", "In charge +1 it lies 1.1 Å into the amorphous Al₂O₃ from interface 1, monolayer MoS₂ under amorphous Al₂O₃.", "At a level outside the gap of monolayer MoS₂, one of the two charges would in time give its carrier to those bands. It stays at the defect here, since this thin cell's gap is wider or its own atoms hold it."], "conventions": "Edges, levels and orbitals count from each functional's own valence edge of monolayer MoS₂, where that layer comes nearest to the defect. A formation energy has the Fermi level there, and exchanges atoms with H₂ molecules. Atoms keep their numbers in the clean stack. The near atoms' places count from the defect's centre, with z across the layers. Each is at its periodic image nearest that, so a bond may cross the cell's edge. An IAO charge is an atom's charge in our DFT code's intrinsic atomic orbitals. A distortion leaves out any shift of the whole sheet against the film.", "band_edges_eV": {"HSE06": {"monolayer MoS₂": {"valence": 0.0, "conduction": 2.12}, "amorphous Al₂O₃": {"valence": -0.65, "conduction": 4.79}}, "HISS": {"monolayer MoS₂": {"valence": 0.0, "conduction": 2.14}, "amorphous Al₂O₃": {"valence": -1.17, "conduction": 5.34}}, "TASK": {"monolayer MoS₂": {"valence": 0.0, "conduction": 1.76}, "amorphous Al₂O₃": {"valence": -0.14, "conduction": 5.98}}, "r²SCAN": {"monolayer MoS₂": {"valence": 0.0, "conduction": 1.73}, "amorphous Al₂O₃": {"valence": -0.13, "conduction": 4.16}}}, "lowest held charges as the Fermi level rises through the gap of monolayer MoS₂": {"HSE06": ["+1"], "HISS": ["+1"], "TASK": ["+1"], "r²SCAN": ["+1"]}, "charge_transition_levels": [{"charges": "+1/0", "eV": {"HSE06": 4.45, "HISS": 4.65, "TASK": 4.39, "r²SCAN": 3.88}, "against monolayer MoS₂": {"over the conduction edge": ["HSE06", "HISS", "TASK", "r²SCAN"]}, "in_HSE06": {"both_charges_can_be_the_lowest": false, "mass_weighted_distortion_angstrom_root_u": 4.3, "note": "The two charges differ in their bonds, so the distortion and any relaxation energy include that rebonding, which may have a barrier.", "from the edges of monolayer MoS₂, eV": {"over_valence": 4.45, "under_conduction": -2.33}, "from the edges of amorphous Al₂O₃, eV": {"over_valence": 5.1, "under_conduction": 0.34}, "eV in a cell of twice the area": 4.45}}, {"charges": "+1/−1", "eV": {"HSE06": 2.81, "HISS": 3.01, "TASK": 2.52, "r²SCAN": 2.33}, "against monolayer MoS₂": {"over the conduction edge": ["HSE06", "HISS", "TASK", "r²SCAN"]}, "in_HSE06": {"both_charges_can_be_the_lowest": true, "mass_weighted_distortion_angstrom_root_u": 6.3, "note": "The two charges differ in their bonds, so the distortion and any relaxation energy include that rebonding, which may have a barrier.", "from the edges of monolayer MoS₂, eV": {"over_valence": 2.81, "under_conduction": -0.69}, "from the edges of amorphous Al₂O₃, eV": {"over_valence": 3.45, "under_conduction": 1.98}, "eV in a cell of twice the area": 2.83}}, {"charges": "0/−1", "eV": {"HSE06": 1.16, "HISS": 1.36, "TASK": 0.65, "r²SCAN": 0.79}, "against monolayer MoS₂": {"in the gap": ["HSE06", "HISS", "TASK", "r²SCAN"]}, "in_HSE06": {"both_charges_can_be_the_lowest": false, "mass_weighted_distortion_angstrom_root_u": 4.1, "note": "The two charges differ in their bonds, so the distortion and any relaxation energy include that rebonding, which may have a barrier.", "from the edges of monolayer MoS₂, eV": {"over_valence": 1.16, "under_conduction": 0.96}, "from the edges of amorphous Al₂O₃, eV": {"over_valence": 1.81, "under_conduction": 3.63}, "eV in a cell of twice the area": 1.21}}], "U = E(q+1) + E(q−1) − 2E(q), in eV, by q": {"0": {"HSE06": -3.29, "HISS": -3.29, "TASK": -3.73, "r²SCAN": -3.1}}, "charge_states": [{"charge": "+1", "formation_energy_eV": {"HSE06": -2.24, "HISS": -2.33, "r²SCAN": -1.76}, "in_HSE06": {"net_spin_moment_mu_B": 0, "atoms": [{"atom": "H211", "bonds_angstrom": {"O158": 0.964}, "iao_charge": 0.42}], "new_bonds_angstrom": {"Al99–O135": 2.09, "O158–H211": 0.96}, "largest_move_of_a_host_atom_angstrom": {"within 5 Å": 0.69, "beyond": 0.43}, "included_correction_for_periodic_images_eV": 0.14, "near_atoms_angstrom": {"H211": [-1.94, -0.06, -1.38], "O158": [-2.47, 0.26, -0.64], "O136": [2.25, -0.84, -1.3], "Al85": [-2.0, 1.88, 0.06], "O146": [-0.63, 2.57, -0.89], "O154": [2.45, 0.39, 1.29], "O149": [-1.08, -1.74, 2.04], "O199": [0.23, -2.78, -0.83], "O118": [-1.54, 1.83, 1.72], "Al82": [2.89, 0.49, -0.43], "Al49": [-0.51, -2.91, 0.83], "O129": [1.57, -2.38, 1.18], "Al64": [1.99, -2.34, -0.56], "O115": [0.96, 2.83, 1.31], "Al90": [1.13, 3.19, -0.38], "H205": [-0.83, 2.78, -1.81], "H203": [-0.2, -3.03, -1.65]}}, "change of HSE06's formation energy in a cell of twice the area, eV": 0.0, "higher_forms_without_the_electronic_search": {"r²SCAN": [{"eV_higher": 0.31, "net_spin_moment_mu_B": 0, "new_bonds_angstrom": {"Al49–O129": 2.13, "Al58–O141": 2.12, "Al60–O147": 2.11, "Al99–O135": 1.93, "O154–H211": 0.97}, "broken_bonds_angstrom": {"Al108–O135": 2.56}}, {"eV_higher": 0.6, "net_spin_moment_mu_B": 0, "new_bonds_angstrom": {"O115–H211": 0.98}}, {"eV_higher": 0.9, "net_spin_moment_mu_B": 0, "new_bonds_angstrom": {"Al99–O135": 2.07, "O195–H211": 0.98}}, {"eV_higher": 0.98, "net_spin_moment_mu_B": 0, "new_bonds_angstrom": {"Al75–O133": 2.0, "O118–H211": 1.0}, "broken_bonds_angstrom": {"Al59–O118": 2.91}}]}}, {"charge": "0", "formation_energy_eV": {"HSE06": 2.21, "HISS": 2.32, "r²SCAN": 2.12}, "in_HSE06": {"net_spin_moment_mu_B": 1, "atoms": [{"atom": "H211", "bonds_angstrom": {}, "iao_charge": 0.06}], "largest_move_of_a_host_atom_angstrom": {"within 5 Å": 0.12, "beyond": 0.02}, "hirshfeld_spins": {"H211": 0.72}, "hyperfine_couplings_MHz": [{"atom": "H211", "isotope": "H-1", "isotropic": 1422.8, "principal_values": [1420.9, 1422.2, 1425.4]}, {"atom": "O158", "isotope": "O-17", "isotropic": -20.2, "principal_values": [-31.1, -14.9, -14.7]}, {"atom": "O136", "isotope": "O-17", "isotropic": -8.0, "principal_values": [-16.9, -3.6, -3.5]}, {"atom": "Al85", "isotope": "Al-27", "isotropic": -6.5, "principal_values": [-7.2, -7.0, -5.1]}], "localised_orbitals": [{"eV": -0.88, "spin": "up", "filling": 1.0, "share_on_the_near_atoms": 0.66, "largest_shares": {"H211": 0.26, "O158": 0.19, "O136": 0.14}}], "included_correction_for_periodic_images_eV": 0.0, "near_atoms_angstrom": {"H211": [0.0, 0.0, 0.0], "O158": [-2.53, 0.24, -0.6], "Al85": [-2.03, 1.75, 0.0], "O136": [2.26, -0.84, -1.28], "O154": [2.44, 0.48, 1.25], "O146": [-0.65, 2.6, -0.88], "O199": [0.32, -2.73, -0.74], "O149": [-1.12, -1.77, 2.03], "H203": [-0.09, -2.46, -1.57], "Al82": [2.86, 0.54, -0.48], "O118": [-1.55, 1.86, 1.71], "Al49": [-0.59, -2.94, 0.79], "Al64": [2.11, -2.32, -0.44], "O129": [1.72, -2.41, 1.31], "O115": [0.96, 2.86, 1.28], "H205": [-0.86, 2.75, -1.81], "Al90": [1.09, 3.2, -0.42]}}, "change of HSE06's formation energy in a cell of twice the area, eV": 0.0}, {"charge": "−1", "formation_energy_eV": {"HSE06": 3.37, "HISS": 3.69, "r²SCAN": 2.91}, "in_HSE06": {"net_spin_moment_mu_B": 0, "atoms": [{"atom": "H211", "bonds_angstrom": {"H203": 0.747}, "iao_charge": -0.01}, {"atom": "O199", "bonds_angstrom": {"Al49": 1.706, "Al64": 1.714}, "bond_angles_degrees": [111.0], "iao_charge": -0.97, "iao_charge_in_the_clean_stack": -0.79}, {"atom": "H203", "bonds_angstrom": {"H211": 0.747}, "iao_charge": 0.05, "iao_charge_in_the_clean_stack": 0.41}], "new_bonds_angstrom": {"H203–H211": 0.75}, "broken_bonds_angstrom": {"O199–H203": 2.71}, "largest_move_of_a_host_atom_angstrom": {"within 5 Å": 2.6, "beyond": 0.14}, "included_correction_for_periodic_images_eV": 0.13, "near_atoms_angstrom": {"H203": [-0.18, -0.08, -0.28], "H211": [0.15, 0.28, 0.28], "O158": [-2.62, 0.28, -0.66], "Al85": [-2.09, 1.77, -0.04], "O154": [2.43, 0.49, 1.23], "O136": [2.33, -0.9, -1.29], "O199": [0.16, -2.71, -0.85], "O146": [-0.71, 2.65, -0.91], "O149": [-1.14, -1.79, 1.96], "Al82": [2.85, 0.51, -0.51], "O118": [-1.6, 1.87, 1.66], "Al64": [1.82, -2.38, -0.58], "Al49": [-0.66, -2.95, 0.63], "O115": [0.93, 2.84, 1.24], "O129": [1.78, -2.41, 1.26], "Al90": [1.05, 3.19, -0.46], "H205": [-0.96, 2.88, -1.81]}}, "change of HSE06's formation energy in a cell of twice the area, eV": 0.04, "higher_forms_without_the_electronic_search": {"r²SCAN": [{"eV_higher": 0.56, "net_spin_moment_mu_B": 0, "new_bonds_angstrom": {"Al85–H211": 1.6}, "broken_bonds_angstrom": {"Al85–O202": 3.1}}, {"eV_higher": 0.76, "net_spin_moment_mu_B": 0, "new_bonds_angstrom": {"Al59–H211": 1.7, "Al60–H211": 1.86, "Al75–O195": 2.11, "Al100–O195": 1.83}, "broken_bonds_angstrom": {"Al59–O195": 2.98, "Al60–O195": 3.4, "Al99–O137": 2.52, "Al100–O145": 2.53}}, {"eV_higher": 0.94, "net_spin_moment_mu_B": 0, "new_bonds_angstrom": {"Al82–H211": 1.91, "Al90–H211": 1.88}}, {"eV_higher": 1.1, "net_spin_moment_mu_B": 0, "new_bonds_angstrom": {"Al49–H211": 1.65}}, {"eV_higher": 1.52, "net_spin_moment_mu_B": 0, "new_bonds_angstrom": {"Al49–H211": 1.88, "Al76–O135": 2.12, "Al99–H211": 1.88}, "broken_bonds_angstrom": {"Al99–O137": 2.77, "Al108–O135": 3.01}}]}}], "agreement_of_the_functionals": {"formation_energies_of_one_sign": "3 of 3"}, "run_times": ["r²SCAN relaxation in our DFT code, 31 runs (210 to 211 atoms): 71 to 823 s each on 16 vCPUs (AMD EPYC, AMD EPYC 9755, AMD EPYC 9R45, Intel Xeon, Intel Xeon 6975P-C).", "search of the defect's forms with the learned potential PET-MAD, 2 runs (211 atoms): 362 to 470 s each on 16 vCPUs (AMD EPYC).", "r²SCAN single point with a search for lower states in our DFT code, 5 runs (210 to 211 atoms): 145 to 782 s each on 16 vCPUs (AMD EPYC, Intel Xeon).", "r²SCAN rough single points on the proposed forms in our DFT code, 4 runs (211 atoms): 61 to 165 s each on 16 vCPUs (AMD EPYC, Intel Xeon 6975P-C).", "relaxations with a learned potential, and not DFT, 6 runs (211 atoms): 7 to 18 s each on one shared H100.", "HSE06 relaxation in our DFT code, 4 runs (210 to 211 atoms): 489 to 1,103 s each on 16 vCPUs (AMD EPYC, Intel Xeon).", "HSE06 single point with a search for lower states in our DFT code (210 atoms): 40 s on one H200.", "HSE06 single point with a search for lower states in our DFT code, 3 runs (211 atoms): 1,059 to 1,834 s each on 16 vCPUs (AMD EPYC, Intel Xeon).", "HISS single point with a search for lower states in our DFT code, 3 runs (211 atoms): 1,304 to 1,842 s each on 16 vCPUs (AMD EPYC, Intel Xeon, Intel Xeon 6975P-C).", "HISS single point with a search for lower states in our DFT code (210 atoms): 93 s on one H200.", "TASK single point with a search for lower states in our DFT code, 4 runs (210 to 211 atoms): 315 to 1,029 s each on 16 vCPUs (AMD EPYC, Intel Xeon).", "HSE06 relaxation in our DFT code (420 atoms): 94 s on one H200.", "HSE06 relaxation in our DFT code, 3 runs (421 atoms): 810 to 1,122 s each on 32 vCPUs (AMD EPYC, Intel Xeon)."]}